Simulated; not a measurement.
{"formula": "BaSrSb2As2", "space_group": "Pm", "property": "plasma frequency and Fermi velocity", "method": {"name": "r²SCAN+rVV10", "program": "The DFT code and BoltzTraP2 26.3.1", "known_error": "In our tests on 28 metals, its plasma frequencies missed the measured ones by 13% in the median and were mostly too high, most of all in the magnets Fe and FeSn, at 1.7 and 2.6 times the measured."}, "notes": ["BoltzTraP2 interpolated the bands from 2328 irreducible k-points. The sums over the Fermi surface are at 300 K, without spin–orbit coupling. The plasma frequency is Drude's, unscreened. All electrons are taken to have one mean free path λ, which isn't calculated. Correlations that make electrons heavier are left out."], "values": {"plasma_frequency_eV": 2.76, "rms_fermi_velocity_1e5_m_per_s": 5.56, "resistivity_times_mean_free_path_1e-16_ohm_m2": 40.5, "lowest_plasma_frequency_eV": 1.06, "highest_plasma_frequency_eV": 3.93, "resistivity_times_mean_free_path_along_best_axis_1e-16_ohm_m2": 24.1, "resistivity_times_mean_free_path_along_worst_axis_1e-16_ohm_m2": 153}, "structure": {"cell": {"a": 4.551, "b": 4.283, "c": 9.562, "beta": 102.08}, "sites": [["Ba", "1a", 0, 0, 0], ["Sr", "1b", 0.1767, 0.5, 0.4017], ["Sb", "1a", 0.3777, 0, 0.7022], ["Sb", "1b", 0.7928, 0.5, 0.6797], ["As", "1a", 0.624, 0, 0.2853], ["As", "1b", 0.5654, 0.5, 0.1415]], "relaxed_in": "r²SCAN+rVV10", "starting_structure": "a calculated one from the Open Quantum Materials Database"}, "ground_state": {"method": "r²SCAN+rVV10", "program": "dft", "energy_above_hull_meV_per_atom": 7, "magnetic_order": "none"}, "notes_on_the_results": {"notes": ["The plasma frequency is 3.93 eV along b, 2.49 at 2° from a and 1.06 at 2° from the normal to the ab plane, with a root mean square of 2.76. On their own k-mesh, these sums have 0.29 states per eV and atom at the Fermi level.", "The resistivity times λ is 24.1 × 10⁻¹⁶ Ω m² along b, 38.2 at 2° from a and 153 at 2° from the normal to the ab plane, with a harmonic mean of 40.5."]}, "run_times": {"this_property": ["r²SCAN+rVV10 single point with band energies, 7 runs (6 atoms, 252 k-points): from 11 s (bands at 124 k-points) to 51 s (bands at 2,328 k-points) on 16 vCPUs (AMD EPYC), summing to 2.5 min.", "BoltzTraP2, band interpolation and Boltzmann transport, 4 runs (6 atoms, 3 bands): from 4 s (124 irreducible k-points) to 29 s (2,328 irreducible k-points) on 4 vCPUs (AMD EPYC), summing to 44 s.", "Together these used 43 vCPU-minutes."]}}